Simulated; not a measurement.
{"material": "amorphous Sb₁₆Se₈₄", "family": "selector and phase-change alloys", "design": {"base": "Se", "second": "Sb", "second_percent": 16, "third": null, "third_percent": 0, "fourth": null, "fourth_percent": 0}, "nominal_atomic_percent": {"Sb": 16.0, "Se": 84.0}, "method": "One cell of this glass, which learned potentials quenched from the melt and DFT then relaxed. One cell's values scatter about the glass's. The melts were cooled under a load, which was chosen to bring six trial glasses near their measured densities. So fast a quench leaves more disorder than a real glass has, and the composition may really crystallise or unmix. VASP then calculated the cells in r²SCAN+rVV10 at one k-point, without spin. A cell counts as relaxed if no force is over 0.15 eV/Å. A learned potential proposes how the ions follow a strain or a field, and directions in which it slides are pinned. That can leave one cell's modulus a fifth too high. The moduli are Voigt's averages, an upper bound. Neighbours are counted within 0.4 Å of the sum of their covalent radii but not across four-membered rings, and their means are over the atoms. The mean bond length averages each kind of bond's median. The formation energy is from the elements' crystals and molecules, whose runs had their own cutoff and k-meshes, with no correction. The electrons' responses are plain r²SCAN's. The spectrum is of independent electrons on a finer mesh, with the empty bands raised by HSE06's shift. Tauc's line is fitted where α is 100,000 to 400,000 per cm. The index is at 1550 nm, from that spectrum alone. The index leaves out the defects' absorption, below the Tauc gap or under 0.25 eV in r²SCAN. A nearly gapless cell's index can be a fifth from the others'.", "check_against_measurements": {"summary": "Against measurements on chalcogenide films and glasses, this method's mean error, and its root-mean-square error in a change, were: density 3% low and 4% (32 cases, and 1 with no value); Young's modulus 14% low and 20% (32 cases); index 7% high and 11% (18 cases); dielectric constant κ 4% high and 24% (8 cases, and 2 with no value); Tauc gap 22% low and 29% (27 cases). Over amorphous materials of all sorts, they were 1% high and 2% for 50 bond lengths, and 1% high and 13% for 53 coordination numbers. Between like materials the Tauc gap did no better than predicting no change. There were too few cases to judge dielectric constant κ. No formation energy or thermal conductivity was compared.", "properties": {"density": {"bar": "met", "least_change_taken_as_resolved": "10%"}, "Young's modulus": {"bar": "missed, with an error in a change of 20%, against a bar of 13% and 44% for predicting no change", "least_change_taken_as_resolved": "22%"}, "refractive index": {"bar": "missed, with an error in a change of 11%, against a bar of 3.5% and 22% for predicting no change", "least_change_taken_as_resolved": "13%"}, "mean bond length": {"bar": "missed, with an error in a change of 2.7% among films, against a bar of 2% and 22% for predicting no change", "least_change_taken_as_resolved": "4%"}, "mean coordination number": {"bar": "missed, with an error in a change of 13% (15% among films), against a bar of 10% and 69% for predicting no change", "least_change_taken_as_resolved": "17%"}}, "failed": {"Tauc gap, between like materials": "an error in a change of 29%, against a bar of 9% and 24% for predicting no change"}}, "atoms_in_the_cell": {"Sb": 16, "Se": 84}, "density_g_per_cm3": 4.639, "youngs_modulus_gpa": 14.485, "mean_bond_length_angstrom": 2.488, "formation_energy_ev_per_atom": -0.004, "bulk_modulus_gpa": 12.138, "shear_modulus_gpa": 5.567, "failures": [], "structure_from_the_learned_potential": {"cubic_cell_side_angstrom": 14.468, "positions_angstrom": {"Sb": [[13.05, 8.571, 6.255], [0.281, 1.353, 0.837], [5.12, 0.029, 5.372], [13.371, 4.383, 5.104], [13.938, 5.188, 8.686], [3.724, 13.492, 1.835], [13.382, 11.455, 8.339], [11.132, 9.032, 0.889], [7.412, 11.494, 9.686], [9.321, 9.441, 4.261], [2.754, 13.421, 7.865], [8.684, 8.22, 8.145], [0.696, 12.365, 14.031], [5.091, 1.813, 14.404], [12.353, 10.244, 12.249], [3.685, 5.23, 14.382]], "Se": [[9.11, 14.171, 13.369], [13.835, 7.09, 12.4], [9.633, 1.588, 5.008], [11.181, 1.881, 6.714], [0.398, 10.423, 6.484], [11.397, 5.434, 7.937], [10.175, 14.073, 9.377], [0.249, 13.155, 4.004], [7.855, 9.066, 10.449], [5.527, 10.924, 11.471], [2.2, 0.382, 13.788], [5.346, 13.054, 7.493], [3.51, 0.448, 9.892], [0.202, 1.347, 11.472], [2.031, 11.554, 1.678], [9.849, 12.749, 5.744], [6.951, 3.776, 5.836], [1.231, 0.693, 3.234], [9.296, 5.703, 11.02], [8.479, 8.751, 1.523], [12.146, 6.751, 3.129], [6.68, 6.114, 6.23], [12.846, 2.192, 10.103], [10.948, 8.671, 10.008], [4.435, 3.537, 12.566], [5.158, 9.166, 1.172], [13.098, 13.924, 5.5], [13.122, 12.708, 11.484], [9.425, 0.809, 1.024], [11.317, 10.501, 3.039], [4.146, 7.456, 12.441], [7.978, 6.467, 1.294], [0.551, 11.929, 10.311], [3.475, 3.046, 1.72], [12.319, 3.157, 13.59], [2.628, 5.558, 4.407], [7.148, 3.27, 0.693], [7.206, 6.086, 8.53], [2.894, 7.745, 3.62], [2.715, 0.795, 6.084], [5.067, 3.416, 3.588], [11.409, 1.767, 11.903], [3.198, 7.536, 7.388], [0.07, 3.138, 7.124], [0.881, 8.889, 12.174], [7.975, 12.297, 2.537], [7.675, 12.578, 4.963], [13.094, 8.331, 9.122], [7.142, 0.449, 12.342], [10.304, 7.022, 4.628], [10.668, 6.395, 12.829], [5.711, 2.875, 7.635], [1.366, 4.447, 13.575], [0.844, 4.476, 3.325], [7.723, 2.066, 10.724], [6.564, 9.279, 6.726], [3.501, 3.647, 7.383], [14.428, 6.126, 14.449], [13.23, 13.767, 0.573], [4.579, 12.319, 4.025], [6.803, 2.06, 2.701], [1.947, 2.142, 10.117], [13.925, 8.188, 3.615], [0.213, 6.542, 6.551], [10.325, 3.396, 8.316], [7.371, 5.011, 12.225], [3.263, 5.566, 8.756], [4.476, 12.666, 12.629], [10.21, 10.73, 13.576], [10.03, 13.27, 2.083], [13.716, 10.079, 0.106], [12.703, 2.424, 3.278], [8.136, 0.638, 8.895], [14.004, 13.947, 7.67], [2.608, 8.194, 10.766], [10.468, 3.083, 3.347], [5.056, 7.317, 2.641], [10.327, 10.574, 6.619], [10.584, 4.581, 14.285], [5.637, 12.491, 0.229], [9.583, 12.348, 10.888], [3.34, 8.964, 14.223], [4.744, 9.086, 8.179], [6.888, 6.799, 13.629]]}}, "structure_relaxed_by_dft": {"cubic_cell_side_angstrom": 14.537, "positions_angstrom": {"Sb": [[12.935, 8.693, 6.441], [0.298, 1.349, 0.843], [5.131, 0.073, 5.458], [13.522, 4.458, 4.922], [14.01, 5.153, 8.501], [3.804, 13.572, 1.836], [13.454, 11.689, 8.385], [11.18, 9.104, 0.888], [7.559, 11.494, 9.744], [9.358, 9.531, 4.358], [2.855, 13.488, 8.066], [8.662, 8.142, 8.177], [0.747, 12.441, 14.118], [5.249, 1.809, 14.442], [12.481, 10.368, 12.293], [3.739, 5.196, 14.368]], "Se": [[9.356, 14.438, 13.471], [13.924, 7.105, 12.49], [9.656, 1.578, 5.082], [11.161, 1.865, 6.832], [0.224, 10.549, 6.434], [11.496, 5.428, 7.667], [10.177, 14.16, 9.372], [0.174, 13.29, 3.989], [7.987, 9.077, 10.522], [5.636, 10.948, 11.512], [2.172, 0.343, 13.853], [5.396, 13.084, 7.53], [3.56, 0.638, 9.994], [0.226, 1.46, 11.453], [2.073, 11.659, 1.706], [9.981, 12.826, 5.752], [6.986, 3.698, 6.001], [1.265, 0.71, 3.255], [9.305, 5.726, 11.023], [8.532, 8.866, 1.592], [11.924, 6.654, 3.231], [6.615, 5.995, 6.349], [12.949, 2.325, 10.109], [11.047, 8.707, 9.987], [4.508, 3.471, 12.573], [5.141, 9.218, 1.198], [13.15, 14.145, 5.516], [13.269, 12.856, 11.587], [9.553, 0.719, 1.144], [11.424, 10.493, 3.12], [4.223, 7.441, 12.476], [8.103, 6.574, 1.302], [0.593, 12.063, 10.357], [3.556, 3.007, 1.689], [12.222, 2.992, 13.705], [2.663, 5.521, 4.433], [7.266, 3.275, 0.729], [7.108, 6.086, 8.645], [2.97, 7.719, 3.714], [2.672, 0.659, 6.164], [5.075, 3.386, 3.549], [11.411, 1.784, 11.854], [3.234, 7.502, 7.412], [0.147, 3.187, 6.877], [0.941, 8.897, 12.277], [7.947, 12.311, 2.667], [7.758, 12.721, 5.098], [13.211, 8.428, 9.122], [7.201, 0.339, 12.53], [10.162, 7.055, 4.838], [10.844, 6.337, 12.738], [5.66, 2.796, 7.747], [1.406, 4.437, 13.557], [0.935, 4.543, 3.168], [7.663, 1.995, 10.915], [6.592, 9.35, 6.888], [3.491, 3.636, 7.388], [14.52, 6.069, 14.493], [13.314, 13.832, 0.584], [4.655, 12.435, 4.053], [6.901, 2.076, 2.738], [1.921, 2.279, 9.996], [13.714, 8.019, 3.575], [0.125, 6.711, 6.427], [10.332, 3.508, 8.317], [7.397, 5.143, 12.324], [3.254, 5.548, 8.784], [4.509, 12.69, 12.621], [10.287, 10.746, 13.628], [10.037, 13.151, 2.145], [13.754, 10.141, 0.136], [12.632, 2.544, 3.227], [8.069, 0.602, 9.064], [14.118, 14.119, 7.666], [2.61, 8.168, 10.833], [10.402, 3.148, 3.428], [5.094, 7.361, 2.644], [10.321, 10.66, 6.727], [10.607, 4.605, 14.29], [5.687, 12.562, 0.162], [9.696, 12.444, 10.952], [3.367, 8.908, 14.248], [4.713, 9.1, 8.273], [6.971, 6.965, 13.718]]}}, "run_times": ["melt and quench on a learned NEP in LAMMPS, and an anneal on PET-MAD-S 1.6, 6 runs (100 atoms): 1,020 to 1,076 s each on 4 vCPUs (AMD EPYC).", "r²SCAN+rVV10 relaxation in VASP, 6 runs (100 atoms): 637 to 2,386 s each on 16 vCPUs (AMD EPYC, Intel Xeon).", "a step, with no result, 4 runs: 73 to 163 s each on 16 vCPUs (AMD EPYC, Intel Xeon).", "r²SCAN+rVV10 elastic constants in VASP, 5 runs (100 atoms): 1,040 to 1,369 s each on 16 vCPUs (AMD EPYC).", "HSE06 levels in VASP, 4 runs (100 atoms): 185 to 1,336 s each on 16 vCPUs (AMD EPYC, Intel Xeon).", "r²SCAN optical spectrum in VASP, 4 runs (100 atoms): 666 to 1,129 s each on 16 vCPUs (AMD EPYC).", "r²SCAN+rVV10 elastic constants in VASP, with no result: 1,257 s on 16 vCPUs (Intel Xeon)."]}